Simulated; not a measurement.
{"formula": "Fe5Si3", "space_group": "P6_3/mcm", "property": "magnetic ground state among collinear orders", "method": {"name": "r²SCAN", "program": "dft", "known_error": "On metals of V to Ni other than oxides and halides in our tests, it told rightly whether a magnet has a net moment or is an antiferromagnet in 82 of 96, made strong magnets' net moments 14% too large on average, and gave moments to 13 of 22 that have no magnetic order."}, "notes": ["The moments are spins alone, and a site's is that within a sphere whose radius is about 0.4 of its atom's shortest bond.", "A label such as Fe1 counts that element's sites, in the structure's order.", "r²SCAN puts the magnetic metals Cr, Fe and Co too low in energy beside many of their compounds, so one that has been made can seem unstable, most of all where that element is among its competing phases.", "r²SCAN can give a metal moments that are too large, or that the real one lacks, and can choose the wrong order."], "caution": "Some of these results are doubtful; see the notes after them.", "structure": {"cell": {"a": 6.72, "c": 4.67}, "sites": [["Fe", "4d", "1/3", "2/3", 0], ["Fe", "6g", 0.2345, 0, 0.25], ["Si", "6g", 0.6012, 0, 0.25]], "relaxed_in": "r²SCAN", "starting_structure": "a measured one from the Crystallography Open Database"}, "values": {"magnetic_order": "antiferromagnetic", "kind_of_order_is_decided_in_this_method": true, "net_moment_μB_per_formula_unit": 0.0, "site_moments_μB": {"Fe1": [1.7, -1.7], "Fe2": [2.45, -2.45, 2.15, -2.15], "Si": [0.11, -0.11, 0.04, -0.04]}, "list_of_orders": [{"order": "the ground state's order (spins opposed in none of the Fe1–Fe1 pairs at 2.33 Å, none of the Fe2–Fe2 pairs at 2.76 Å and 1/3 of the Fe1–Fe2 pairs at 2.87 Å)", "energy_meV_per_magnetic_atom": -8.8}, {"order": "spins opposed in none of the Fe1–Fe1 pairs at 2.33 Å, none of the Fe2–Fe2 pairs at 2.76 Å and half of the Fe1–Fe2 pairs at 2.87 Å", "energy_meV_per_magnetic_atom": -6.2}, {"order": "parallel spins", "energy_meV_per_magnetic_atom": 0}, {"order": "spins opposed in all of the Fe1–Fe1 pairs at 2.33 Å, none of the Fe2–Fe2 pairs at 2.76 Å and half of the Fe1–Fe2 pairs at 2.87 Å", "energy_meV_per_magnetic_atom": 195}]}, "measured": ["The measured magnetic order is ferromagnetic, on a rapidly quenched bulk sample (Skomski et al., Journal of Magnetism and Magnetic Materials, 2018).", "A real order can be non-collinear, or repeat over a longer distance than any of the few arrangements that are calculated.", "Measured: saturation moment per atom 0.606 μB (D8_8 (Mn5Si3 type), 0 K)."], "ground_state": {"method": "r²SCAN", "program": "dft", "energy_above_hull_meV_per_atom": 6}, "notes_on_the_results": {"notes": ["By their coarse meshes of k-points, the list's energies can be several meV off.", "Spins are parallel out to 2.82 Å, and opposed in 1/3 of the Fe1–Fe2 pairs at 2.88 Å and in 2/3 of the Fe1–Fe1 pairs at 3.88 Å. The spins form (100) layers 1.6 to 2.5 Å apart, three up and three down.", "This is the lowest state found from 18 collinear starts. The list's distances and energies, per Fe, are from rougher runs with fewer k-points, on the structure relaxed from parallel spins. With the two compared states relaxed and with the full k-points, this state lies 11.3 meV per Fe below parallel spins. The list leaves out further states, from +32 up.", "In its magnetic order, a distortion strains the crystal by up to 1.2% and shifts atoms by up to 0.09 Å, which is averaged out in the structure that is given."]}}